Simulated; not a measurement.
{"formula": "YTi2Pt2In3", "space_group": "Amm2", "property": "orbital make-up of the electronic states", "method": {"name": "r²SCAN, with Löwdin's projections of the states", "program": "our DFT code", "known_error": "In our tests on 61 crystals, our DFT code and VASP agreed within 0.05 eV on a centre and 1 point on a share nine times in ten, but another choice of orbitals often changes a share by 10 to 60% of itself, and typically moves a centre by 0.1 eV, or by 0.3 for an early metal's d and 0.7 for a metal's p."}, "notes": ["Our DFT code projects the states on free atoms' orbitals, made orthogonal by Löwdin's method, and our own script averages over energy, so counts and shares are approximate.", "A shell's centre is the mean energy of the middle 80% of its filled states, over all its element's atoms, and its marks are the means around their 10% and 90% points. Its count includes its share of the bonds, so a formally empty shell has one too.", "Energies are from the Fermi level, and states are counted down to −12 eV, or −17 for Y 4d, Ti 3d, In 5s and In 5p. A shell may have gaps between its marks, so its centre is a mean and needn't be a level. Weight in a distant band can pull a mark far out, and the centre too.", "Densities of states are of both spins, and are converged to about 5%, except beside narrow peaks and in dips. Those at the Fermi level are averaged over about 0.1 eV, so beside a steep edge they take in its tail.", "The rest of the states lies in shells that aren't named, such as most elements' outer s, or in no orbital, as between the atoms. Most metals' empty p shells aren't projected on, so their neighbours' counts and shares take in part of that weight.", "The d shell of Y is wide enough to take in part of the neighbours' states, so its weight in the filled states and at the Fermi level can be too high.", "These states are calculated without spin–orbit coupling, which would split In 5p and Pt 5d."], "values": {"filled_shells": {"Y 4d": {"electrons_per_atom": 2.2, "centre_eV": -2.93, "lower_mark_eV": -6.1, "upper_mark_eV": -0.5}, "Ti 3d": {"electrons_per_atom": 2.8, "centre_eV": -2.07, "lower_mark_eV": -5.0, "upper_mark_eV": -0.3}, "Pt 5d": {"electrons_per_atom": 8.9, "centre_eV": -4.05, "lower_mark_eV": -5.1, "upper_mark_eV": -2.6}, "In 5s": {"electrons_per_atom": 1.1, "centre_eV": -6.12, "lower_mark_eV": -8.7, "upper_mark_eV": -2.3}, "In 5p": {"electrons_per_atom": 2.3, "centre_eV": -3.11, "lower_mark_eV": -6.9, "upper_mark_eV": -0.7}}, "states_at_the_fermi_level_per_eV_per_atom": 0.39, "mean_states_per_eV_per_atom_in_ranges_from_the_fermi_level": {"−1.5 to 0 eV": 0.57, "−0.3 to 0 eV": 0.44, "0 to 0.3 eV": 0.59, "0 to 1.5 eV": 1.1}, "shares_at_the_fermi_level_percent": {"Ti 3d": 52, "In 5p": 14, "Pt 5d": 12, "Y 4d": 9, "In 5s": 3, "the rest": 9}, "states_at_the_fermi_level_per_eV_per_atom_of_its_element": {"Y 4d": 0.29, "Ti 3d": 0.82, "Pt 5d": 0.18, "In 5s": 0.031, "In 5p": 0.15}}, "structure": {"cell": {"a": 3.304, "b": 13.019, "c": 7.373}, "sites": [["Y", "2a", 0, 0, 0], ["Ti", "4d", 0, 0.2084, 0.3659], ["Pt", "4e", 0.5, 0.1757, 0.084], ["In", "2b", 0.5, 0, 0.359], ["In", "4e", 0.5, 0.1212, 0.6956]], "relaxed_in": "r²SCAN", "starting_structure": "a calculated one from the Open Quantum Materials Database"}, "ground_state": {"method": "r²SCAN", "program": "our DFT code", "energy_above_hull_meV_per_atom": 86, "magnetic_order": "none"}, "notes_on_the_results": {"notes": ["Within 1.5 eV of the Fermi level the density of states, per eV and atom and averaged over about 0.1 eV, is highest (1.62) at +1.15 eV. Within 1.5 eV of the Fermi level it is lowest (0.39) at the Fermi level."]}, "run_times": {"this_property": ["Our DFT code, r²SCAN single point with density of states (8 atoms, 396 k-points, 2,000-point k-mesh for the density of states): 54 s on 16 vCPUs (Intel Xeon)."]}}